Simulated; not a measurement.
{"formula": "Sr2CuO2Br2", "space_group": "I4/mmm", "property": "the electronic and static permittivities, Born charges and optical vibrations at Γ", "method": {"name": "the dielectric response, starting from the crystal as relaxed in B3LYP", "program": "our DFT code", "as_run": ["Our DFT code calculated the response to a field and the vibrations at Γ by perturbation theory in B3LYP, for the relaxed crystal, in its magnetic order and averaged over that order's domains. The force constants come from a coarser k-mesh than usual, on which soft polar vibrations come out too soft."], "in_general": "Perturbation theory gives the electronic permittivity and, except in most magnets, the Born charges. Where it can't take the ground state's functional, another stands in. Harmonic vibrations give the ions' part. Against measurements, r²SCAN's electronic permittivity was typically 5% off (HSE06's 2%), at worst 31% high or 66% low, and the top frequency 3%. Across 120 crystals, r²SCAN's static permittivity was typically 4% off below 20, and 21% above. Our DFT code gives the electrons' response and force constants. A repeat uses VASP. Our own scripts take slopes where runs give only forces or Berry phases, impose symmetry and sum rules, find the modes, and apply Gonze and Lee's formulas."}, "notes": ["Our DFT code calculated the response to a field and the vibrations at Γ by perturbation theory in B3LYP, for the relaxed crystal, in its magnetic order and averaged over that order's domains. The force constants come from a coarser k-mesh than usual, on which soft polar vibrations come out too soft."], "caution": "Some of these results are doubtful; see the notes after them.", "values": {"electronic_permittivity": null, "static_permittivity": null, "refractive_index": null, "birefringence": null, "lowest_optical_vibration_at_Γ_in_cm⁻¹": null, "highest_vibration_at_Γ_without_the_longitudinal_shift_in_cm⁻¹": null, "highest_vibration_at_Γ_with_the_longitudinal_shift_in_cm⁻¹": null}, "structure": {"cell": {"a": 4.01, "c": 24.663}, "sites": [["Sr", "4e", 0, 0, 0.4314], ["Cu", "2a", 0, 0, 0], ["O", "4c", 0, 0.5, 0], ["Br", "4e", 0, 0, 0.1293]], "relaxed_in": "B3LYP", "starting_structure": "a calculated one from the Materials Project"}, "notes_on_the_results": {"notes": ["This tool's values are printed only as calculated, and are too unsure to count as results. The response to a field didn't converge with the k-points of our usual mesh, and a run on a finer one gave no result.", "Electronic permittivity ε∞, with the ions held: 3.38 in the plane of a and b and 2.16 along c, with a mean of 2.97. Well below the gap and above the vibrations, the mean gives a refractive index of 1.724, and the birefringence is 0.369, with the lower index for a field along c.", "Born charges in e, as means over directions: Sr +2.12 (principal values +1.40, +2.48 and +2.48), Cu +2.02 (principal values +0.70, +2.68 and +2.68), O −2.06 (principal values −3.18, −1.96 and −1.04), Br −1.07 (principal values −1.25, −1.25 and −0.71).", "Static permittivity, with the ions free and the cell held: 7.86 in the plane of a and b and 2.83 along c, with a mean of 6.18. Of the 3.21 that the ions add to the mean, 0.91 comes from the vibration at 159 cm⁻¹ (kinetic energy 43% Cu, 43% Sr and 13% O), 0.90 from that at 318 cm⁻¹ (80% O and 20% Cu) and 0.86 from that at 94 cm⁻¹ (62% Br, 16% Sr and 16% Cu). The polar vibrations' mean frequency, weighted by what each adds and taken over inverse squares, is 146 cm⁻¹.", "Optical vibrations at Γ, without the longitudinal shift, in cm⁻¹: 57 (×2), 91, 94* (×2), 117 (×2), 118*, 148*, 159* (×2), 198, 226, 318* (×2), 393*, 475* (×2). Those marked * are infrared-active. The lowest one's kinetic energy is 75% Br and 25% Sr, and the highest one's 94% O. With the field that a long polar wave brings, the highest frequency in any direction is 519 cm⁻¹, and that vibration's kinetic energy is 88% O and 11% Cu."], "on_the_method": {"caveats": ["This tool's values are printed only as calculated, and are too unsure to count as results.", "Its layers, chains or molecules are all but unbound in this functional, so its volume probably depends on where the relaxation stopped."]}}, "run_times": {"this_calculation": ["Our DFT code, B3LYP DFPT Γ-point phonons with their ground state (14 atoms, 15 k-points, spin-polarised): 53 min on 32 vCPUs (Intel Xeon).", "Our DFT code, B3LYP single point (14 atoms, 20 k-points, spin-polarised): 5.8 min on 16 vCPUs (AMD EPYC).", "Our DFT code, B3LYP DFPT permittivity and Born charges with their ground state (14 atoms, 20 k-points, spin-polarised): 9.0 min on 32 vCPUs (AMD EPYC).", "Our DFT code, B3LYP DFPT permittivity and Born charges with their ground state, unfinished (14 atoms, 100 k-points, spin-polarised): 10 h on 32 vCPUs (AMD EPYC).", "Together these used 355 vCPU-hours."]}}